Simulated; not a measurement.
{"formula": "Zr2ON2", "space_group": "P1", "property": "spin–orbit splittings at the band edges", "method": {"name": "r²SCAN with spin–orbit coupling", "program": "dft", "known_error": "In our tests on 11 semiconductors with no atom heavier than tellurium, r²SCAN's split-off energies were typically 5% under the measured ones (in Carrier and Wei, arXiv:cond-mat/0403409), while its gaps are usually too narrow, and its spin splittings have had only one test against measurement (Sakano et al., arXiv:1205.3005)."}, "notes": ["The bands, and so the gap, were made self-consistent with spin–orbit coupling, with no atom moved.", "Coordinates of k are in the reciprocal axes of the conventional cell.", "The remaining notes are on the crystal's structure and ground state.", "The gap in r²SCAN is typically 20 to 30% too narrow, by our tests."], "structure": {"cell": {"a": 8.762, "b": 8.789, "c": 8.796, "alpha": 109.47, "beta": 109.44, "gamma": 109.34}, "sites": [["Zr", "1a", 0, 0, 0], ["Zr", "1a", 0.0059, 0.4929, 0.5013], ["Zr", "1a", 0.0394, 0.7059, 0.2438], ["Zr", "1a", 0.226, 0.1845, 0.4616], ["Zr", "1a", 0.2567, 0.4712, 0.226], ["Zr", "1a", 0.2675, 0.9636, 0.7152], ["Zr", "1a", 0.2919, 0.7451, 0.9635], ["Zr", "1a", 0.4738, 0.2148, 0.1833], ["Zr", "1a", 0.4916, 0.9223, 0.4221], ["Zr", "1a", 0.5118, 0.4348, 0.9262], ["Zr", "1a", 0.5388, 0.7145, 0.7504], ["Zr", "1a", 0.7195, 0.6776, 0.4704], ["Zr", "1a", 0.7456, 0.9669, 0.2069], ["Zr", "1a", 0.7576, 0.4728, 0.7146], ["Zr", "1a", 0.7865, 0.2532, 0.9699], ["Zr", "1a", 0.9733, 0.2204, 0.6761], ["O", "1a", 0.0275, 0.2224, 0.9377], ["O", "1a", 0.2071, 0.9529, 0.9372], ["O", "1a", 0.2166, 0.2008, 0.7309], ["O", "1a", 0.4916, 0.4758, 0.1795], ["O", "1a", 0.7151, 0.1877, 0.6819], ["O", "1a", 0.7682, 0.9306, 0.4546], ["O", "1a", 0.9803, 0.9157, 0.1985], ["O", "1a", 0.9815, 0.7444, 0.4767], ["N", "1a", 0.0148, 0.4519, 0.247], ["N", "1a", 0.0268, 0.4912, 0.7603], ["N", "1a", 0.2406, 0.6891, 0.1691], ["N", "1a", 0.2624, 0.231, 0.2523], ["N", "1a", 0.2863, 0.7284, 0.7025], ["N", "1a", 0.3004, 0.9784, 0.4897], ["N", "1a", 0.4807, 0.4287, 0.6704], ["N", "1a", 0.4834, 0.7004, 0.4827], ["N", "1a", 0.5176, 0.6925, 0.9924], ["N", "1a", 0.5243, 0.1911, 0.9515], ["N", "1a", 0.5266, 0.0095, 0.2259], ["N", "1a", 0.7216, 0.4241, 0.4407], ["N", "1a", 0.7492, 0.0004, 0.9799], ["N", "1a", 0.7887, 0.5113, 0.986], ["N", "1a", 0.8067, 0.7387, 0.7491], ["N", "1a", 0.9956, 0.2323, 0.4437]], "relaxed_in": "r²SCAN", "starting_structure": "a calculated one from the Materials Project"}, "values": {"r²SCAN_gap_without_the_coupling_eV": 2.22, "r²SCAN_gap_with_the_coupling_eV": 2.22, "valence_top_at": "near k = (0.48, −0.46, 0.44)", "conduction_bottom_at": "Γ", "valence_spin_splitting_meV": 7, "valence_spin_splitting_coefficient_α_eV_Å": 0.07, "conduction_spin_splitting_meV": 0, "conduction_spin_splitting_coefficient_α_eV_Å": "under 0.05"}, "ground_state": {"method": "r²SCAN", "program": "dft", "energy_above_hull_meV_per_atom": 0, "magnetic_order": "none"}, "notes_on_the_results": {"notes": ["Without the coupling, neither edge is a threefold level that lies clear of the other bands, so no split-off energy is given.", "Spins at the valence edge: the band's two branches lie 6.7 meV apart. The edge lies 0.055 Å⁻¹ from the zone-boundary point k = (−0.5, 0.5, 0.5), where time reversal makes them meet, and 1.8 meV higher than the band there. Near that point they part by 2αk, with a linear coefficient α of 0.07 eV Å roughly along [2 1 3], under 0.05 roughly along [2 −3 −1], and next to nothing at right angles to both. The spins mix Rashba's pattern with Dresselhaus's. Their component along any one axis makes up at most 83% of their squared length, with each direction of k weighted by its splitting squared. Rashba's pattern makes up 43% of the spins' squared length, with the same weights.", "Spins at the conduction edge: the band's two branches lie within 1 meV of each other. Near Γ they have no splitting that is linear in k, or one with a coefficient under 0.05 eV Å. The fit gives about 0.014, which is too small to be resolved here."]}, "run_times": {"this_property": ["r²SCAN+SOC single point with band energies (40 atoms, 3×3×3 k-mesh, with a search for the band edges over many further k-points): 4.0 min on 16 vCPUs (AMD EPYC)."]}}